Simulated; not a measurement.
{"formula": "V4P3", "space_group": "C2/m", "property": "Bader charges", "method": {"name": "r²SCAN, with Bader's analysis of the density", "program": "our DFT code", "known_error": "In our tests on over 100 crystals, our DFT code's and VASP's mean charges of an element differed by 0.01 e in the median, and by about 0.3 e at most, in perchlorates, where our DFT code's match a calculation with all the electrons."}, "notes": ["Sites are numbered by element in the order of the structure's list, and are given only where an element's atoms differ by 0.05 e or more.", "A Bader charge is not an oxidation state: in a salt it's usually smaller, and in an alloy it also counts how the atoms share the space.", "Our own script averages the atoms' charges, and gives any maximum of the density on a bond between two like atoms of a non-metal or metalloid to those atoms.", "Electrons between the atoms, as in an electride, count as an atom's unless the density has a maximum there.", "The remaining notes are on the crystal's structure and ground state.", "r²SCAN can give a metal moments that are too large, or that the real one lacks, and can choose the wrong order."], "structure": {"cell": {"a": 13.344, "b": 3.204, "c": 8.896, "beta": 99.4}, "sites": [["V", "2a", 0, 0, 0], ["V", "2c", 0, 0, 0.5], ["V", "4i", 0.2231, 0, 0.1642], ["V", "4i", 0.3425, 0, 0.56], ["V", "4i", 0.4392, 0, 0.2714], ["P", "4i", 0.0699, 0, 0.2643], ["P", "4i", 0.1792, 0, 0.6515], ["P", "4i", 0.364, 0, 0.0144]], "relaxed_in": "r²SCAN", "starting_structure": "a guess, made by putting other elements into another crystal's structure, and relaxing or resizing it with learned potentials"}, "values": {"mean_charges_e": {"V": 1.06, "P": -1.41}, "charges_of_unlike_sites_e": {"V1": 1.2, "V2": 0.73, "V3": 1.2, "V4": 1.05, "V5": 1.01, "P1": -1.44, "P2": -1.55, "P3": -1.23}, "mean_basin_volumes_Å3": {"V": 9.9, "P": 18.0}}, "ground_state": {"method": "r²SCAN", "program": "our DFT code", "energy_above_hull_meV_per_atom": 12, "magnetic_order": "antiferromagnetic"}, "notes_on_the_results": {"notes": ["The remaining notes are on the crystal's structure and ground state.", "The crystal lies 12 meV per atom above another structure of this formula, one from the Materials Project in space group Cmcm."]}, "run_times": {"this_property": ["Our DFT code, r²SCAN single point with Bader charges (28 atoms, 270 k-points, spin-polarised): 98 s on 16 vCPUs (AMD EPYC)."]}}